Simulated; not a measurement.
{"formula": "CaWBO5", "space_group": "C2/c", "property": "magnetic ground state among collinear orders", "method": {"name": "r²SCAN+U (U = 3 eV on W)", "program": "dft", "known_error": "On oxides and halides with a U in our tests, it told rightly whether a magnet has a net moment or is an antiferromagnet in 158 of 184, missed measured ordered moments by 0.3 μB on average, and gave an order to 10 of 11 that really have none. Its competing phases and elements may have used any of our builds. Put on one zero, their energies agreed within 0.13 meV per atom in nine of ten, but about one magnetic run in fifty ended in another state."}, "notes": ["The moments are spins alone, and a site's is that within a sphere whose radius is about 0.4 of its atom's shortest bond. That holds only a third to three quarters of a 4d or 5d ion's spin.", "The values with spin–orbit coupling rest on a further run, with no atom moved and the spins started along c. All the others leave it out.", "The gap in r²SCAN+U may be too narrow, but a U on Mo or W can also open a gap in a crystal that is really a metal.", "The magnetic orders were compared without spin–orbit coupling, which is strong on W, and can change which is lowest.", "A U can give moments to a compound with one d electron that really has none, as it does the metal SrVO₃, and VO₂, whose ions really pair."], "caution": "Some of these results are doubtful; see the notes after them.", "structure": {"cell": {"a": 6.366, "b": 8.403, "c": 7.167, "beta": 114.35}, "sites": [["Ca", "4e", 0, 0.3418, 0.25], ["W", "4a", 0, 0, 0], ["B", "4e", 0, 0.6871, 0.25], ["O", "4e", 0, 0.0763, 0.25], ["O", "8f", 0.0972, 0.2156, 0.6311], ["O", "8f", 0.1796, 0.4232, 0.8953]], "relaxed_in": "r²SCAN+U (U = 3 eV on W)", "starting_structure": "a calculated one from the Alexandria database"}, "values": {"magnetic_order": "antiferromagnetic", "kind_of_order_is_decided_in_this_method": true, "net_moment_μB_per_formula_unit": 0.0, "site_moments_μB": {"W": [0.43, -0.43]}, "with_spin_orbit": {"sizes_of_spin_moments_μB": {"W": 0.42}}, "without_it_on_the_same_k_points": {"sizes_of_spin_moments_μB": {"W": 0.43}}, "list_of_orders": [{"order": "the ground state's order (spins opposed in none of the W–W pairs at 3.58 Å and all at 5.27 Å)", "energy_meV_per_magnetic_atom": -0.7}, {"order": "spins opposed in none of the W–W pairs at 3.58 Å and half at 5.27 Å", "energy_meV_per_magnetic_atom": -0.1}, {"order": "parallel spins", "energy_meV_per_magnetic_atom": 0}, {"order": "spins opposed in half of the W–W pairs at 3.58 Å and all at 5.27 Å", "energy_meV_per_magnetic_atom": 5.2}, {"order": "spins opposed in all of the W–W pairs at 3.58 Å and all at 5.27 Å", "energy_meV_per_magnetic_atom": 12.5}]}, "ground_state": {"method": "r²SCAN+U", "program": "dft", "energy_above_hull_meV_per_atom": 110}, "notes_on_the_results": {"notes": ["By their coarse meshes of k-points, the list's energies can be several meV off.", "The lowest calculated mixture of competing phases rests on the fitted energy of W, with which that metal's compounds are usually off by 0.1 eV for each of its atoms, and seldom by over 0.3. Alloys and other metal-rich compounds of W are left out in r²SCAN+U, and one of them might lower the mixture.", "Spins are parallel out to 3.58 Å, and opposed in all of the W–W pairs at 5.27 Å and in all at 5.59 Å. The spins form alternating (010) layers, 4.2 Å apart. The pairs that O bridges at over 140° are W–O–W at 3.58 Å (141°), all parallel.", "This is the lowest state found from 11 collinear starts. The list's distances and energies, per W, are from rougher runs with fewer k-points, on the structure relaxed from parallel spins. With the full k-points, and relaxed only where that promised a gain, this state lies 0.7 meV per W below parallel spins. Relaxing this order promised next to no gain, so its structure is the one to which the parallel start relaxed. The list leaves out further states, from +5.4 up.", "The electrons with a U may settle in several states, and this is the lowest that a search found in this cell."]}}